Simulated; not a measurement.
{"formula": "Rb2IBr", "space_group": "R-3m", "property": "spin–orbit splittings at the band edges", "method": {"name": "r²SCAN with spin–orbit coupling", "program": "dft", "known_error": "In our tests on 11 semiconductors with no atom heavier than tellurium, r²SCAN's split-off energies were typically 5% under the measured ones (in Carrier and Wei, arXiv:cond-mat/0403409), while its gaps are usually too narrow, and its spin splittings have had only one test against measurement (Sakano et al., arXiv:1205.3005)."}, "notes": ["The bands, and so the gap, were made self-consistent with spin–orbit coupling, with no atom moved.", "The crystal has an inversion, which with time reversal keeps every level twofold, so no band's spins are split.", "The remaining notes are on the crystal's structure and ground state.", "The gap of a halide in r²SCAN+rVV10 is typically 25 to 35% too narrow, by our tests.", "With spin–orbit coupling a gap in r²SCAN+rVV10 is usually too narrow, so it needn't be nearer the real one than the gap without."], "values": {"r²SCAN_gap_without_the_coupling_eV": 4.44, "r²SCAN_gap_with_the_coupling_eV": 4.14, "valence_top_at": "Γ", "conduction_bottom_at": "Γ", "valence_spin_splitting_meV": 0, "valence_spin_splitting_coefficient_α_eV_Å": 0, "conduction_spin_splitting_meV": 0, "conduction_spin_splitting_coefficient_α_eV_Å": 0}, "structure": {"cell": {"a": 4.996, "c": 24.535}, "sites": [["Rb", "6c", 0, 0, 0.244], ["I", "3a", 0, 0, 0], ["Br", "3b", 0, 0, 0.5]], "relaxed_in": "r²SCAN+rVV10", "starting_structure": "a calculated one from the Alexandria database"}, "ground_state": {"method": "r²SCAN+rVV10", "program": "dft", "energy_above_hull_meV_per_atom": 6, "magnetic_order": "none"}, "notes_on_the_results": {"notes": ["Without the coupling, the valence edge at Γ has three levels within 251 meV. With it, the second pair of levels there lies 197 meV lower than the first, and the third 975 meV lower. The closest fit to one threefold level has a split-off energy of 851 meV. That doesn't count as a value, since without the coupling another level lies 813 meV lower, and the coupling here may be strong enough to mingle the two.", "Without the coupling, the conduction edge isn't a threefold level that lies clear of the other bands, so it gets no split-off energy."]}, "run_times": {"this_property": ["r²SCAN single point, 2 runs (4 atoms): 5 s (64 k-points) and 8 s (256 k-points) on 4 vCPUs (Intel Xeon).", "r²SCAN single point with band energies, 2 runs (4 atoms, 64 k-points): 6 s (bands at 3 k-points) and 9 s (bands at 56 k-points) on 4 vCPUs (Intel Xeon).", "r²SCAN+SOC single point with band energies (4 atoms, 64 k-points, with a search for the band edges over many further k-points): 4 s on 16 vCPUs (Intel Xeon).", "Together these used 2.9 vCPU-minutes."]}}